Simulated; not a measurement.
{"formula": "YPd2Ga", "space_group": "Pnma", "property": "pair of antisites", "of": {"defect": "Ga and Pd on each other's sites", "charge": 0}, "method": {"name": "r²SCAN supercell, relaxed in a fixed cell", "program": "dft", "known_error": "It wasn't checked against measurement; in our tests larger cells changed it by up to 0.52 eV, and may change it by more where the two atoms aren't neighbours or leave their sites."}, "notes": ["Two nearby atoms of unlike elements, from among Ga, Pd and Y, were exchanged in a supercell of 64 atoms that repeats every 11.1 Å, and all atoms were relaxed in the fixed cell."], "structure": {"cell": {"a": 7.377, "b": 7.095, "c": 5.565}, "sites": [["Y", "4c", 0.0303, 0.25, 0.1434], ["Pd", "8d", 0.181, 0.0522, 0.5908], ["Ga", "4c", 0.3827, 0.25, 0.8582]], "relaxed_in": "r²SCAN", "starting_structure": "a calculated one from the Materials Project"}, "values": {"energy_to_exchange_two_nearby_atoms_eV": 1.06}, "ground_state": {"method": "r²SCAN", "program": "dft", "energy_above_hull_meV_per_atom": 0, "magnetic_order": "none"}, "notes_on_the_results": {"notes": ["The cheapest pair that stays exchanged is Ga–Pd (2.55 Å), whose exchange takes 1.06 eV.", "The mean distance to the atoms that were nearest to each site goes from 2.57 to 2.67 Å with Pd on Ga's site (5 Pd and 1 Ga, which end at 2.47 to 2.78 Å) and from 2.63 to 2.57 Å with Ga on Pd's site (2 Pd and 2 Ga, which end at 2.47 to 2.64 Å).", "A learned potential (PET-OMat) gave DFT its first guesses, and found no other low minimum by pushing the atoms around this pair, leaving aside any in which it goes back. Also relaxed: Ga–Pd (2.63 Å), 0.07 eV higher; Ga–Pd (2.53 Å), 0.13 eV higher; Ga–Y (3.00 Å), 0.93 eV higher. Part of that comparison is only on the relaxation's coarser k-points. Pd–Y (3.04 Å) doesn't count, since on relaxing one of the two atoms goes back to its own site. Further pairs were relaxed only with that potential, which puts Ga–Y (3.05 Å), Pd–Y (3.07 Å), Pd–Y (3.21 Å) and Ga–Y (2.98 Å) higher, though it can misrank them."]}, "run_times": {"this_property": ["The learned potential PET-OMat, relaxations of a supercell with an antisite pair (64 atoms, 9 defect positions): 29 s on 16 vCPUs (Intel Xeon).", "r²SCAN relaxation in a fixed cell, 6 runs (64 atoms, 16 k-points): from 59 s (5 steps) to 4.3 min (14 steps) on 16 vCPUs (AMD EPYC), summing to 11 min.", "r²SCAN single point, 14 runs: from 22 s (16 atoms, 576 k-points) to 6.1 min (64 atoms, 144 k-points) on 16 vCPUs (AMD EPYC), summing to 37 min.", "r²SCAN single point (16 atoms, 64 k-points): 13 s on 4 vCPUs (AMD EPYC).", "Together these used 13 vCPU-hours.", "Its runs, timed or not, include those on the perfect crystal."]}}